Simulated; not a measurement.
{"formula": "BaC2", "space_group": "I4/mmm", "property": "formation and cohesive energy", "units": {"formation energy": "eV per atom", "cohesive energy": "eV per atom"}, "notes": ["These energies are for 0 K, without zero-point motion, and without spin–orbit coupling unless their method names it.", "The starting structure is a calculated one from the Materials Project, with 3 atoms in the primitive cell.", "A method without structure_from relaxed the crystal itself. Its time sums all of its runs on this crystal, with any search of magnetic orders. A method with structure_from starts from that ground state, whose runs its time leaves out, and so does one with relaxed_again_from, which then relaxes the crystal by its own method. Runs on elements and free atoms, which many crystals share, are mostly left out too. Machines differ, so like runs' times can differ severalfold. K-points are counted before symmetry."], "calculated": {"learned potentials": [{"method": "MACE-MPA-0 (a learned potential that was trained on PBE), at its own relaxed structure and not DFT's", "program": "UPET 0.3.1; MACE 0.3.16; ASE 3.30", "values": {"formation energy": 0.103}, "vCPU_hours": 0.39, "longest_run": "The learned potentials MACE-MPA-0, PET-MAD, PET-OMat and PET-OMATPES, relaxation in each (5 atoms): 59 s on 4 vCPUs (AMD EPYC)", "time_is_shared_with": ["PET-MAD", "PET-OMATPES", "PET-OMat"]}, {"method": "PET-MAD (a learned potential that was trained on r²SCAN), at its own relaxed structure and not DFT's", "program": "UPET 0.3.1; MACE 0.3.16; ASE 3.30", "values": {"formation energy": -0.107}, "vCPU_hours": 0.39, "longest_run": "The learned potentials MACE-MPA-0, PET-MAD, PET-OMat and PET-OMATPES, relaxation in each (5 atoms): 59 s on 4 vCPUs (AMD EPYC)", "time_is_shared_with": ["PET-OMATPES", "PET-OMat", "MACE-MPA-0"]}, {"method": "PET-OMat (a learned potential that was trained on PBE), at its own relaxed structure and not DFT's", "program": "UPET 0.3.1; MACE 0.3.16; ASE 3.30", "values": {"formation energy": 0.082}, "vCPU_hours": 0.39, "longest_run": "The learned potentials MACE-MPA-0, PET-MAD, PET-OMat and PET-OMATPES, relaxation in each (5 atoms): 59 s on 4 vCPUs (AMD EPYC)", "time_is_shared_with": ["PET-MAD", "PET-OMATPES", "MACE-MPA-0"]}, {"method": "PET-OMATPES (a learned potential that was trained on r²SCAN), at its own relaxed structure and not DFT's", "program": "UPET 0.3.1; MACE 0.3.16; ASE 3.30", "values": {"formation energy": -0.136}, "vCPU_hours": 0.39, "longest_run": "The learned potentials MACE-MPA-0, PET-MAD, PET-OMat and PET-OMATPES, relaxation in each (5 atoms): 59 s on 4 vCPUs (AMD EPYC)", "time_is_shared_with": ["PET-MAD", "PET-OMat", "MACE-MPA-0"]}], "the local density approximation": [{"method": "LDA", "program": "our DFT code", "notes": ["Its PAW files were made for PBE, and in tests two programs' LDA formation energies typically differed by 0.01 eV per atom, and by 0.02 in oxides."], "values": {"formation energy": 0.202}, "vCPU_hours": 0.041, "longest_run": "Our DFT code, LDA single point (3 atoms, 128 k-points, spin-polarised): 6 s on 4 vCPUs (Intel Xeon)"}], "GGAs": [{"method": "BLYP", "program": "our DFT code", "values": {"formation energy": -0.15}, "vCPU_hours": 0.034, "longest_run": "Our DFT code, BLYP relaxation (3 atoms, 128 k-points, 6 steps): 7 s on 4 vCPUs (Intel Xeon)"}, {"method": "PBE", "program": "VASP 6.6.1", "values": {"formation energy": 0.072}}, {"method": "PBE", "program": "our DFT code", "values": {"formation energy": 0.07}, "vCPU_hours": 0.04, "longest_run": "Our DFT code, PBE single point (3 atoms, 128 k-points, spin-polarised): 7 s on 4 vCPUs (Intel Xeon)"}, {"method": "PBEsol", "program": "our DFT code", "values": {"formation energy": 0.161}, "vCPU_hours": 0.042, "longest_run": "Our DFT code, PBEsol single point (3 atoms, 128 k-points, spin-polarised): 7 s on 4 vCPUs (Intel Xeon)"}, {"method": "PBEsol", "program": "VASP 6.6.1", "values": {"formation energy": 0.162}}, {"method": "revPBE", "program": "our DFT code", "values": {"formation energy": 0.039}, "vCPU_hours": 0.036, "longest_run": "Our DFT code, revPBE single point (3 atoms, 128 k-points, spin-polarised): 7 s on 4 vCPUs (Intel Xeon)"}, {"method": "RPBE", "program": "our DFT code", "values": {"formation energy": 0.024}, "vCPU_hours": 0.04, "longest_run": "Our DFT code, RPBE single point (3 atoms, 128 k-points, spin-polarised): 7 s on 4 vCPUs (Intel Xeon)"}], "GGAs with dispersion forces": [{"method": "BEEF-vdW", "program": "VASP 6.6.1", "values": {"formation energy": -0.087}}, {"method": "optB86b-vdW", "program": "VASP 6.6.1", "values": {"formation energy": -0.005}}, {"method": "optB88-vdW", "program": "VASP 6.6.1", "values": {"formation energy": -0.088}}, {"method": "PBE+D3", "program": "our DFT code", "values": {"formation energy": 0.077}, "vCPU_hours": 0.039, "longest_run": "Our DFT code, PBE+D3 single point (3 atoms, 128 k-points, spin-polarised): 7 s on 4 vCPUs (Intel Xeon)"}, {"method": "rev-vdW-DF2", "program": "VASP 6.6.1", "values": {"formation energy": 0.003}}, {"method": "revPBE+D3", "program": "our DFT code", "values": {"formation energy": 0.06}, "vCPU_hours": 0.04, "longest_run": "Our DFT code, revPBE+D3 single point (3 atoms, 128 k-points, spin-polarised): 7 s on 4 vCPUs (Intel Xeon)"}, {"method": "rVV10", "program": "VASP 6.6.1", "values": {"formation energy": -0.04}}, {"method": "vdW-DF-cx", "program": "VASP 6.6.1", "values": {"formation energy": 0.034}}, {"method": "vdW-DF2", "program": "VASP 6.6.1", "values": {"formation energy": -0.286}}, {"method": "vdW-DF3-opt2", "program": "VASP 6.6.1", "values": {"formation energy": 0.016}}, {"method": "BEEF-vdW, with its ensemble's spread", "program": "VASP 6.6.1", "relaxed_again_from": "r²SCAN", "uncertainty_of_the_calculation": {"formation energy": 0.17}, "values": {"formation energy": -0.087}}], "meta-GGAs": [{"method": "LAK", "program": "VASP 6.6.1", "values": {"formation energy": -0.08}}, {"method": "MS2", "program": "VASP 6.6.1", "values": {"formation energy": 0.011}}, {"method": "revTPSS", "program": "VASP 6.6.1", "notes": ["In our tests this functional took one or more elements, which it isn't run on, to energies that seem too low by over 0.1 eV per atom. A compound could do the same."], "values": {"formation energy": -0.044}}, {"method": "r²SCAN", "program": "our DFT code", "values": {"formation energy": -0.087, "cohesive energy": 5.84}, "vCPU_hours": 0.034, "longest_run": "Our DFT code, r²SCAN single point with band energies (3 atoms, 128 k-points, bands at 37 k-points): 10 s on 4 vCPUs (Intel Xeon Platinum 8124M)"}, {"method": "r²SCAN", "program": "VASP 6.6.1", "values": {"formation energy": -0.083, "cohesive energy": 5.84}}, {"method": "r²SCAN", "program": "ABINIT 10.8.3", "values": {"formation energy": -0.061}}, {"method": "r²SCAN+D3", "program": "our DFT code", "values": {"formation energy": -0.08}, "vCPU_hours": 0.041, "longest_run": "Our DFT code, r²SCAN+D3 single point with band energies (3 atoms, 128 k-points, bands at 90 k-points): 8 s on 4 vCPUs (Intel Xeon)"}, {"method": "r²SCAN+D4", "program": "our DFT code", "values": {"formation energy": -0.074}, "vCPU_hours": 0.048, "longest_run": "Our DFT code, r²SCAN+D4 single point with band energies (3 atoms, 128 k-points, bands at 90 k-points): 9 s on 4 vCPUs (Intel Xeon)"}, {"method": "r²SCAN+rVV10", "program": "our DFT code", "values": {"formation energy": -0.082, "cohesive energy": 5.96}, "vCPU_hours": 0.043, "longest_run": "Our DFT code, r²SCAN+rVV10 relaxation (3 atoms, 128 k-points, 6 steps): 9 s on 4 vCPUs (Intel Xeon)"}, {"method": "r²SCAN-L", "program": "VASP 6.6.1", "notes": ["In our tests this functional took one or more elements, which it isn't run on, to energies that seem too low by over 0.1 eV per atom. A compound could do the same."], "values": {"formation energy": -0.113}}, {"method": "SCAN", "program": "VASP 6.6.1", "values": {"formation energy": -0.063}}], "hybrid functionals": [{"method": "B3LYP", "program": "our DFT code", "values": {"formation energy": -0.189}, "vCPU_hours": 0.14, "longest_run": "Our DFT code, r²SCAN single point with band energies (3 atoms, 5×5×5 k-mesh, bands at 90 k-points): 17 s on 4 vCPUs (AMD EPYC 7R43)"}, {"method": "HSE06", "program": "our DFT code", "values": {"formation energy": 0.026}, "vCPU_hours": 0.16, "longest_run": "Our DFT code, HSE06 relaxation (3 atoms, 75 k-points, 4 steps): 15 s on 16 vCPUs (Intel Xeon)"}, {"method": "HSE06", "program": "VASP 6.6.1", "values": {"formation energy": 0.028}}, {"method": "HSE06+D3", "program": "our DFT code", "values": {"formation energy": 0.007}, "vCPU_hours": 0.16, "longest_run": "Our DFT code, HSE06 single point with band energies (3 atoms, 128 k-points, bands at 3 k-points): 11 s on 16 vCPUs (Intel Xeon)"}, {"method": "HSEsol", "program": "our DFT code", "values": {"formation energy": 0.078}, "vCPU_hours": 0.4, "longest_run": "Our DFT code, HSEsol relaxation (3 atoms, 75 k-points, 5 steps): 50 s on 16 vCPUs (Intel Xeon)"}, {"method": "PBE0", "program": "our DFT code", "values": {"formation energy": 0.001}, "vCPU_hours": 0.15, "longest_run": "Our DFT code, PBE0 single point with band energies (3 atoms, 128 k-points, bands at 3 k-points): 16 s on 16 vCPUs (Intel Xeon)"}, {"method": "r²SCAN0", "program": "our DFT code", "values": {"formation energy": -0.111}, "vCPU_hours": 0.15, "longest_run": "Our DFT code, r²SCAN0 single point with band energies (3 atoms, 128 k-points, bands at 2 k-points): 13 s on 16 vCPUs (Intel Xeon)"}, {"method": "r²SCANh", "program": "our DFT code", "values": {"formation energy": -0.097}, "vCPU_hours": 0.16, "longest_run": "Our DFT code, r²SCANh relaxation (3 atoms, 75 k-points, 4 steps): 13 s on 16 vCPUs (Intel Xeon)"}], "the RPA": [{"method": "RPA", "program": "VASP 6.6.1", "structure_from": "r²SCAN", "uncertainty_of_the_calculation": {"formation energy": 0.03, "cohesive energy": 0.05}, "notes": ["The RPA's orbitals, r²SCAN's and not PBEsol's, were chosen here partly because they matched measured energies and volumes slightly better, in tests that may have included this crystal."], "values": {"formation energy": -0.19, "cohesive energy": 5.53}}], "quantum Monte Carlo and coupled clusters": [{"method": "AFQMC", "program": "Our DFT code; VASP 6.6.1", "structure_from": "r²SCAN", "uncertainty_of_the_calculation": {"cohesive energy": 0.06}, "notes": ["Our DFT code calculated the energy by auxiliary-field quantum Monte Carlo (AFQMC) for the structure that r²SCAN relaxed, in a supercell of 15 atoms at one k-point, with a basis made from PBEsol's orbitals. VASP carried it to the infinite crystal by the random-phase approximation (RPA) on Hartree–Fock orbitals."], "values": {"cohesive energy": 5.78}}, {"method": "diffusion Monte Carlo", "program": "QMCPACK 4.4.0; Quantum ESPRESSO 7.5", "structure_from": "r²SCAN", "uncertainty_of_the_calculation": {"cohesive energy": 0.07}, "values": {"cohesive energy": 5.85}}]}, "without_a_value": [{"methods": ["AM05 in VASP"], "why": "It ran, and gave no value of this that we count. Its report says: Elemental C couldn't be calculated in AM05, so there is no formation energy."}, {"methods": ["OFR2 in VASP"], "why": "Our set-up doesn't run it."}]}